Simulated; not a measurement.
{"formula": "CsNH2SO3", "space_group": "Pnma", "property": "electric field gradients and quadrupole couplings", "method": {"name": "r²SCAN", "program": "dft", "known_error": "In our tests on 74 crystals, 83 quadrupole couplings of various elements lay typically 10% from the measured ones, and within 25% four times in five, though small ones can be far off."}, "notes": ["The gradients are for atoms at rest. Vzz is the tensor's principal value of largest size. A coupling is the size of eQVzz/h, for the isotope's tabulated quadrupole moment Q (Stone, IAEA, INDC(NDS)-0833, 2021). A site's number counts its element's sites in the structure's order.", "Our tests had no ²H, and no ¹⁴N in a molecule. Where water or a CH₃, NH₃ or NH₄ group turns, a measured coupling is an average, and can be far smaller.", "The remaining notes are on the crystal's structure and ground state.", "A real form can lie above another if it is made at high pressure or temperature. DFT can also misrank two forms, as r²SCAN puts rutile above anatase, and hcp Co above bcc.", "The gap in r²SCAN is typically 20 to 30% too narrow, by our tests."], "caution": "The crystal's structure or ground state is in some doubt; see the notes after the results.", "structure": {"cell": {"a": 8.625, "b": 6.577, "c": 8.49}, "sites": [["Cs", "4c", 0.1231, 0.25, 0.0803], ["N", "4c", 0.5029, 0.25, 1.0007], ["H", "8d", 0.0073, 0.1249, 0.4286], ["S", "4c", 0.1441, 0.25, 0.6334], ["O", "4c", 0.2943, 0.25, 0.5538], ["O", "8d", 0.1169, 0.0636, 0.7233]], "relaxed_in": "r²SCAN", "starting_structure": "a calculated one from the Materials Project"}, "values": {"sites": {"Cs": {"Vzz_1e21_V_per_m2": -3.66, "asymmetry": 0.66, "isotope": "133Cs", "quadrupole_coupling_size_MHz": 0.303, "highest_NQR_line_MHz": 0.062}, "N": {"Vzz_1e21_V_per_m2": -9.04, "asymmetry": 0.3, "Vzz_axis": "at 69° to the line to its nearest atom, an H", "isotope": "14N", "quadrupole_coupling_size_MHz": 4.47, "highest_NQR_line_MHz": 3.68}, "H": {"Vzz_1e21_V_per_m2": 3.38, "asymmetry": 0.16, "isotope": "2H", "quadrupole_coupling_size_MHz": 0.234, "highest_NQR_line_MHz": 0.185}, "S": {"Vzz_1e21_V_per_m2": 3.39, "asymmetry": 0.05, "isotope": "33S", "quadrupole_coupling_size_MHz": 5.68, "highest_NQR_line_MHz": 2.84}, "O1": {"Vzz_1e21_V_per_m2": 12.7, "asymmetry": 0.04, "isotope": "17O", "quadrupole_coupling_size_MHz": 7.84, "highest_NQR_line_MHz": 2.35}, "O2": {"Vzz_1e21_V_per_m2": 12.8, "asymmetry": 0.24, "isotope": "17O", "quadrupole_coupling_size_MHz": 7.9, "highest_NQR_line_MHz": 2.34}}}, "ground_state": {"method": "r²SCAN", "program": "dft", "energy_above_hull_meV_per_atom": 86, "magnetic_order": "none"}, "notes_on_the_results": {"notes": ["By Löwdin's projections, N's p orbital along the axis of Vzz holds 1.76 electrons, and the two across it 1.29 each on average. These counts move charge from anions to cations, so they compare only between sites with like neighbours, and to about 0.03 electron. In our tests such counts followed large changes of a gradient, but not always those of about 10%.", "The remaining notes are on the crystal's structure and ground state.", "Another structure of this formula, a measured one (COD 8101552) in space group P2_1/c, lies 26 meV per atom below the crystal."]}, "run_times": {"this_property": ["r²SCAN single point with electric field gradients (32 atoms, 72 k-points): 10 s on 16 vCPUs (AMD EPYC).", "r²SCAN single point (32 atoms, 72 k-points): 11 s on 16 vCPUs (AMD EPYC).", "Together these used 5.6 vCPU-minutes."]}}